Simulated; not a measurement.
{"formula": "CuPS", "space_group": "Pnma", "property": "electric field gradients and quadrupole couplings", "method": {"name": "r²SCAN", "program": "dft", "known_error": "In our tests on 74 crystals, 83 quadrupole couplings of various elements lay typically 10% from the measured ones, and within 25% four times in five, though small ones can be far off."}, "notes": ["The gradients are for atoms at rest. Vzz is the tensor's principal value of largest size. A coupling is the size of eQVzz/h, for the isotope's tabulated quadrupole moment Q (Stone, IAEA, INDC(NDS)-0833, 2021).", "The remaining notes are on the crystal's structure and ground state.", "r²SCAN puts Cu's and Ag's filled d levels too high, so such a compound's gap is typically 0.6 to 1.1 eV too narrow, and can close."], "caution": "Some of these results are doubtful; see the notes after them.", "structure": {"cell": {"a": 11.079, "b": 3.547, "c": 5.283}, "sites": [["Cu", "4c", 0.1598, 0.25, 0.0934], ["P", "4c", 0.0079, 0.25, 0.3611], ["S", "4c", 0.336, 0.25, 0.3136]], "relaxed_in": "r²SCAN", "starting_structure": "a calculated one from the Alexandria database"}, "values": {"sites": {"Cu": {"Vzz_1e21_V_per_m2": 1.57, "asymmetry": 0.26, "Vzz_axis": "towards a neighbouring S", "isotope": "63Cu", "quadrupole_coupling_size_MHz": 8.36, "highest_NQR_line_MHz": 4.23}, "P": {"Vzz_1e21_V_per_m2": -8.76, "asymmetry": 0.25}, "S": {"Vzz_1e21_V_per_m2": 16.9, "asymmetry": 0.16, "isotope": "33S", "quadrupole_coupling_size_MHz": 28.4, "highest_NQR_line_MHz": 14.3}}}, "ground_state": {"method": "r²SCAN", "program": "dft", "energy_above_hull_meV_per_atom": 3, "magnetic_order": "none"}, "notes_on_the_results": {"notes": ["By Löwdin's projections, Cu's d orbitals hold 9.75 electrons, and dxy + dx²−y² − (dxz + dyz)/2 − dz² is +0.02, with z along the axis of Vzz. These counts move charge from anions to cations, so they compare only between sites with like neighbours, and to about 0.03 electron. A positive imbalance makes Vzz more positive, but uneven p orbitals, which aren't counted, often outweigh it.", "At P and S, a coarser mesh of k-points may change the gradient by up to a quarter, or by 0.04 × 10²¹ V/m² where it is small."]}, "run_times": {"this_property": ["r²SCAN single point with electric field gradients (12 atoms, 864 k-points): 7 s on 16 vCPUs (AMD EPYC).", "r²SCAN single point with electric field gradients (12 atoms, 420 k-points): 16 s on 4 vCPUs (AMD EPYC).", "r²SCAN single point (12 atoms, 420 k-points): 33 s on 4 vCPUs (AMD EPYC).", "Together these used 5.1 vCPU-minutes."]}}